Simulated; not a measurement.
{"formula": "Fr2Tl3Sb", "space_group": "C2/c", "property": "electric field gradients and quadrupole couplings", "method": {"name": "r²SCAN", "program": "dft", "known_error": "In our tests on 74 crystals, 83 quadrupole couplings of various elements lay typically 10% from the measured ones, and within 25% four times in five, though small ones can be far off."}, "notes": ["The gradients are for atoms at rest. Vzz is the tensor's principal value of largest size. A coupling is the size of eQVzz/h, for the isotope's tabulated quadrupole moment Q (Stone, IAEA, INDC(NDS)-0833, 2021). A site's number counts its element's sites in the structure's order.", "Spin–orbit coupling is left out, which can move the gradients at and beside Tl and Sb. In our tests it moved some heavy elements' by next to nothing, and Bi's in Bi₂Se₃ by over half.", "The remaining notes are on the crystal's structure and ground state.", "Nearly all the compounds of Fr from which the hull is built are copies of like elements' compounds, so a missing competing phase is likelier than usual."], "caution": "Some of these results are doubtful; see the notes after them.", "values": {"sites": {"Fr": {"Vzz_1e21_V_per_m2": 9.03, "asymmetry": 0.96}, "Tl1": {"Vzz_1e21_V_per_m2": 18.0, "asymmetry": 0.41}, "Tl2": {"Vzz_1e21_V_per_m2": 7.63, "asymmetry": 0.18}, "Sb": {"Vzz_1e21_V_per_m2": -16.4, "asymmetry": 0.77, "Vzz_axis": "at 90° to its shortest bond (to Tl)", "isotope": "121Sb", "quadrupole_coupling_size_MHz": 215, "highest_NQR_line_MHz": 59.2}}}, "structure": {"cell": {"a": 15.297, "b": 8.195, "c": 9.106, "beta": 107.25}, "sites": [["Fr", "8f", 0.1573, -0.0041, 0.0794], ["Tl", "4e", 0, 0.6914, 0.25], ["Tl", "8f", 0.1177, 0.503, 0.558], ["Sb", "4e", 0, 0.3164, 0.25]], "relaxed_in": "r²SCAN", "starting_structure": "a guess, made by putting other elements into another crystal's structure, with its cell estimated from like compounds, by learned potentials and a fit to DFT's volumes"}, "ground_state": {"method": "r²SCAN", "program": "dft", "energy_above_hull_meV_per_atom": 14, "magnetic_order": "none"}, "notes_on_the_results": {"notes": ["By Löwdin's projections, Sb's p orbital along the axis of Vzz holds 1.34 electrons, and the two across it 1.13 each on average. These counts move charge from anions to cations, so they compare only between sites with like neighbours, and to about 0.03 electron. In our tests such counts followed large changes of a gradient, but not always those of about 10%.", "At Fr, Tl1 and Tl2, a coarser mesh of k-points may change the gradient by up to a quarter, or by 0.04 × 10²¹ V/m² where it is small.", "We haven't compared a gradient at Fr, Tl1 and Tl2 with measurement, so the known error doesn't cover it.", "Where the asymmetry is near 1, Vzz's sign and axis say little."]}, "run_times": {"this_property": ["r²SCAN single point with electric field gradients, 2 runs (12 atoms): 22 s (180 k-points) and 55 s (384 k-points) on 16 vCPUs (Intel Xeon).", "r²SCAN single point (12 atoms, 180 k-points): 55 s on 16 vCPUs (Intel Xeon).", "Together these used 35 vCPU-minutes."]}}